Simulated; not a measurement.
{"formula": "Zn4Se3S", "space_group": "R3m", "property": "core-level binding energy in X-ray photoemission", "of": {"line": "S 2p3/2"}, "method": {"name": "HSE06 without the valence electrons' spin–orbit coupling, with a core electron taken out of one atom in a supercell of 72 atoms, and the valence electrons relaxed (ΔSCF)", "program": "dft", "known_error": "In our tests without moments, this calculation in HSE06 missed 25 measured lines of B to Ti by 0.45 eV on average, mostly on the low side."}, "notes": ["The hole leaves the supercell charged. The DFT code adds 0.28 eV for its periodic images, with the electrons' permittivity of 6.1 to 6.2 that it gives in r²SCAN.", "Counted from the valence band's top, an energy tells as much of that top as of the atom's charge, and a spectrum that is counted from the Fermi level would lie higher.", "The energies are the calculation's own, with no measured line to set their scale. In the supercell, the DFT code's search for a lower state of the electrons was off. Satellites, vibrations and surfaces are left out.", "The remaining notes are on the crystal's structure and ground state.", "The gap in r²SCAN is typically 20 to 30% too narrow, by our tests."], "values": {"binding_energy_from_the_valence_band_top_eV": 160.77, "counted_from": "the valence band's top"}, "structure": {"cell": {"a": 3.957, "c": 38.791}, "sites": [["Zn", "3a", 0, 0, 0], ["Zn", "3a", 0, 0, 0.2482], ["Zn", "3a", 0, 0, 0.4966], ["Zn", "3a", 0, 0, 0.7448], ["Se", "3a", 0, 0, 0.3114], ["Se", "3a", 0, 0, 0.5598], ["Se", "3a", 0, 0, 0.8081], ["S", "3a", 0, 0, 0.0602]], "relaxed_in": "r²SCAN", "starting_structure": "a calculated one from the Alexandria database"}, "ground_state": {"method": "r²SCAN", "program": "dft", "energy_above_hull_meV_per_atom": 9, "magnetic_order": "none"}, "notes_on_the_results": {"notes": ["The same calculation in plain r²SCAN gives 163.21 eV. Part of that difference is the core's own, and alike in all of the element's crystals."]}, "run_times": {"this_property": ["HSE06 single point (8 atoms, 54 k-points): 28 s on 16 vCPUs (AMD EPYC).", "r²SCAN DFPT permittivity and Born charges with their ground state (8 atoms, 121 k-points, further k-points of its own for the field's response): 27 s on 16 vCPUs (AMD EPYC).", "pydefect, image-charge correction: 2 s on 4 vCPUs (AMD EPYC).", "HSE06 ΔSCF core-level binding energy from a ground state and a spin-polarised core-hole run (72 atoms, 6 k-points): 78 min on 32 vCPUs (Intel Xeon).", "r²SCAN single point (8 atoms, 54 k-points): 10 s on 4 vCPUs (AMD EPYC).", "r²SCAN ΔSCF core-level binding energy from a ground state and a spin-polarised core-hole run (72 atoms, 6 k-points): 3.7 min on 16 vCPUs (AMD EPYC).", "Together these used 43 vCPU-hours."]}}